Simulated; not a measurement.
{"formula": "Rb3Sr2CeO6", "space_group": "C2/m", "property": "band gap", "method": {"name": "HSE06, without phonons or spin–orbit coupling", "program": "dft", "known_error": "We have no test on such magnets, and in our tests on 44 magnetic insulators of 3d metals HSE06 missed the measured gap by 0.7 eV on average."}, "notes": ["The least direct gap is taken within one spin.", "HSE06's band edges were sought on its k-mesh, at points where the ground state's bands lie at or near their edges, and where its own levels pointed to a narrower gap. So a place that symmetry doesn't fix is usually taken from those bands, and is only rough.", "Coordinates of k are in the reciprocal axes of the conventional cell.", "The remaining notes are on the crystal's structure and ground state.", "r²SCAN leaves the 4f electron of trivalent Ce at the Fermi level, which can make an insulator a metal. A partly filled 4f shell has several states in r²SCAN, and a calculation can end in one that is up to 0.1 eV per atom above the lowest.", "Without a U, r²SCAN can turn an insulating oxide or halide with moments into a metal.", "r²SCAN can give a metal moments that are too large, or that the real one lacks, and can choose the wrong order."], "caution": "The crystal's structure or ground state is in some doubt; see the notes after the results.", "values": {"band_gap_eV": 0.41, "gap_type": "indirect", "valence_top_at": "zone-boundary point k = (0, 1, 0)", "conduction_bottom_at": "near k = (0.01, 0.42, 0.04)", "least_direct_gap_eV": 0.45, "least_direct_gap_at": "zone-boundary point k = (0, 0, 0.5)", "sizes_of_the_largest_moments_within_atomic_spheres_μB": {"O": 0.23}}, "structure": {"cell": {"a": 6.377, "b": 11.029, "c": 6.82, "beta": 108.15}, "sites": [["Rb", "2a", 0, 0, 0], ["Rb", "4g", 0, 0.3303, 0], ["Sr", "4h", 0, 0.1665, 0.5], ["Ce", "2d", 0, 0.5, 0.5], ["O", "4i", 0.2633, 0, 0.6886], ["O", "8j", 0.2119, 0.3502, 0.6858]], "relaxed_in": "r²SCAN", "starting_structure": "a calculated one from the Alexandria database"}, "ground_state": {"method": "r²SCAN", "program": "dft", "energy_above_hull_meV_per_atom": 57, "band_gap_eV": 0.0, "magnetic_order": "ferromagnetic", "kind_of_order_is_decided_in_this_method": false}, "notes_on_the_results": {"notes": ["Both edges belong to the minority spin.", "The remaining notes are on the crystal's structure and ground state.", "The magnetic order is undecided, since the lowest states are too close to rank with confidence.", "The ground state's Fermi level lies less than 0.1 eV below a gap of about 2.6 eV, with 1 hole between them for every 12 atoms."]}, "run_times": {"this_property": ["HSE06 single point with band energies, 2 runs (12 atoms, 84 k-points, spin-polarised): 17 min (bands at 5 k-points) and 18 min (bands at 15 k-points) on 16 vCPUs (Intel Xeon).", "PBEsol+U single point (12 atoms, 18 k-points, spin-polarised): 15 s on 4 vCPUs (Intel Xeon).", "HSE06 single point (12 atoms, 84 k-points, spin-polarised): 7.9 min on 16 vCPUs (Intel Xeon).", "Together these used 11 vCPU-hours."]}}